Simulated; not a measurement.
{"formula": "RbGaGeSe3", "space_group": "Cmcm", "property": "effective masses", "method": {"name": "r²SCAN+rVV10 without spin–orbit coupling or phonons, as the bare bands' conductivity masses, averaged over each edge's carriers at 300 K", "program": "The DFT code and BoltzTraP2 26.3.1"}, "notes": ["A carrier's mass is the harmonic mean over directions.", "The distance to the next band is the least at one k-point, among the states within 0.1 eV of the edge.", "Coordinates of k are in the reciprocal axes of the conventional cell."], "caution": "Some of these results are doubtful; see the notes after them.", "structure": {"cell": {"a": 4.041, "b": 15.169, "c": 10.696}, "sites": [["Rb", "4c", 0, 0.2612, 0.25], ["Ga", "4c", 0, 0.5457, 0.25], ["Ge", "4a", 0, 0, 0], ["Se", "4c", 0, 0.9466, 0.25], ["Se", "8f", 0, 0.3755, 0.5595]], "relaxed_in": "r²SCAN+rVV10", "starting_structure": "a calculated one from the Open Quantum Materials Database"}, "values": {"electron_mass_mₑ": 0.19, "electron_masses_by_direction_mₑ": {"along c": 0.079, "along a": 0.34, "along b": 12}, "electron_density_of_states_mass_mₑ": 0.53, "effective_density_of_conduction_states_at_300_K_per_cm3": 9.7e+18, "conduction_bottom_at": "zone-boundary point k = (0, 1, 0)", "distance_to_the_next_conduction_band_eV": 0.11, "hole_mass_mₑ": 0.33, "hole_masses_by_direction_mₑ": {"along c": 0.16, "along a": 0.47, "along b": 1.1}, "hole_density_of_states_mass_mₑ": 0.64, "effective_density_of_valence_states_at_300_K_per_cm3": 1.3e+19, "valence_top_at": "near k = (0.22, 0, 0)", "distance_to_the_next_valence_band_eV": 0.78}, "ground_state": {"method": "r²SCAN+rVV10", "program": "dft", "energy_above_hull_meV_per_atom": 94, "magnetic_order": "none"}, "notes_on_the_results": {"notes": ["The gap of these bands, 0.58 eV, is well under HSE06's with spin–orbit coupling, 1.00, so a light band's mass is probably too light.", "The remaining notes are on the crystal's structure and ground state.", "At its size, the gap in r²SCAN+rVV10 is typically 20 to 40% too narrow, by our tests, and can be under half the real one."], "on_the_method": {"known_error": "These bands' gap is far from HSE06's, which our tests don't cover, and a light band's mass can then be off by a factor of two or more."}}, "run_times": {"this_property": ["r²SCAN+rVV10 single point with band energies, 6 runs (12 atoms, 80 k-points): from 8 s (bands at 42 k-points) to 70 s (bands at 176 k-points) on 16 vCPUs, summing to 2.9 min.", "r²SCAN+rVV10 single point with band energies (12 atoms, 80 k-points, bands at 1 k-point): 9 s on 4 vCPUs (AMD EPYC).", "BoltzTraP2, band interpolation and Boltzmann transport (12 atoms, 3 bands, 669 irreducible k-points): 14 s on 4 vCPUs (AMD EPYC).", "Together these used 48 vCPU-minutes."]}}